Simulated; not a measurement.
{"formula": "Ga7AlSb8", "space_group": "F-43m", "property": "core-level binding energy in X-ray photoemission", "of": {"line": "Al 2p3/2"}, "method": {"name": "HSE06 without the valence electrons' spin–orbit coupling, with a core electron taken out of one atom in a supercell of 64 atoms, and the valence electrons relaxed (ΔSCF)", "program": "dft", "known_error": "In our tests without moments, this calculation in HSE06 missed 25 measured lines of B to Ti by 0.45 eV on average, mostly on the low side."}, "notes": ["The hole leaves the supercell charged. The DFT code adds 0.12 eV for its periodic images, with the electrons' permittivity of 14.4 that it gives in r²SCAN.", "Counted from the valence band's top, an energy tells as much of that top as of the atom's charge, and a spectrum that is counted from the Fermi level would lie higher.", "If the valence band's top is mainly of the p states of Sb, spin–orbit coupling would raise it, and the energy with it, by tenths of an eV.", "The energies are the calculation's own, with no measured line to set their scale. In the supercell, the DFT code's search for a lower state of the electrons was off. Satellites, vibrations and surfaces are left out.", "The remaining notes are on the crystal's structure and ground state.", "Without spin–orbit coupling, a narrow gap in r²SCAN+rVV10 of a compound of Sb, Te, Hg or Tl can be too wide as well as too narrow.", "With spin–orbit coupling a gap in r²SCAN+rVV10 is usually too narrow, so it needn't be nearer the real one than the gap without."], "structure": {"cell": {"a": 12.222}, "sites": [["Ga", "4a", 0, 0, 0], ["Ga", "24g", 0.0002, 0.25, 0.25], ["Al", "4b", 0.5, 0.5, 0.5], ["Sb", "16e", 0.3746, 0.3746, 0.3746], ["Sb", "16e", 0.875, 0.875, 0.875]], "relaxed_in": "r²SCAN+rVV10", "starting_structure": "an ordered model of a disordered alloy, made by putting other elements into a structure from the Materials Project or the Crystallography Open Database and relaxing it with the learned potential PET-OMat"}, "values": {"binding_energy_from_the_valence_band_top_eV": 73.09, "counted_from": "the valence band's top"}, "ground_state": {"method": "r²SCAN+rVV10", "program": "dft", "energy_above_hull_meV_per_atom": 1, "magnetic_order": "none"}, "notes_on_the_results": {"notes": ["The same calculation in plain r²SCAN gives 74.75 eV. Part of that difference is the core's own, and alike in all of the element's crystals."]}, "run_times": {"this_property": ["HSE06 single point (16 atoms, 16 k-points): 23 s on 16 vCPUs (AMD EPYC).", "r²SCAN DFPT permittivity and Born charges with their ground state (16 atoms, 4×4×4 k-mesh, 7×7×7 k-mesh for the density and further k-points of its own for the field's response): 90 s on 16 vCPUs (Intel Xeon).", "pydefect, image-charge correction: 2 s on 4 vCPUs (AMD EPYC).", "HSE06 ΔSCF core-level binding energy from a ground state and a spin-polarised core-hole run (64 atoms, 4 k-points): 21 min on 32 vCPUs (AMD EPYC).", "r²SCAN+rVV10 single point (16 atoms, 16 k-points): 9 s on 4 vCPUs (AMD EPYC).", "r²SCAN single point (16 atoms, 16 k-points): 7 s on 4 vCPUs (AMD EPYC).", "r²SCAN ΔSCF core-level binding energy from a ground state and a spin-polarised core-hole run (64 atoms, 4 k-points): 78 s on 16 vCPUs (AMD EPYC).", "Together these used 12 vCPU-hours."]}}